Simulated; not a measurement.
{"formula": "Ti2Rh9Cu", "space_group": "P4/mmm", "property": "orbital make-up of the electronic states", "method": {"name": "r²SCAN, with Löwdin's projections of the states", "program": "our DFT code", "known_error": "In our tests on 61 crystals, our DFT code and VASP agreed within 0.05 eV on a centre and 1 point on a share nine times in ten, but another choice of orbitals often changes a share by 10 to 60% of itself, and typically moves a centre by 0.1 eV, or by 0.3 for an early metal's d and 0.7 for a metal's p."}, "notes": ["Our DFT code projects the states on free atoms' orbitals, made orthogonal by Löwdin's method, and our own script averages over energy, so counts and shares are approximate.", "A shell's centre is the mean energy of the middle 80% of its filled states, over all its element's atoms, and its marks are the means around their 10% and 90% points. Its count includes its share of the bonds, so a formally empty shell has one too.", "Energies are from the Fermi level, and states are counted down to −12 eV, or −17 for Ti 3d. A shell may have gaps between its marks, so its centre is a mean and needn't be a level. Weight in a distant band can pull a mark far out, and the centre too.", "Densities of states are of both spins, and are converged to about 5%, except beside narrow peaks and in dips. Those at the Fermi level are averaged over about 0.1 eV, so beside a steep edge they take in its tail.", "The rest of the states lies in shells that aren't named, such as most elements' outer s, or in no orbital, as between the atoms. Most metals' empty p shells aren't projected on, so their neighbours' counts and shares take in part of that weight."], "values": {"filled_shells": {"Ti 3d": {"electrons_per_atom": 2.7, "centre_eV": -2.52, "lower_mark_eV": -5.0, "upper_mark_eV": -0.6}, "Rh 4d": {"electrons_per_atom": 8.2, "centre_eV": -2.86, "lower_mark_eV": -5.0, "upper_mark_eV": -0.7}, "Cu 3d": {"electrons_per_atom": 9.7, "centre_eV": -2.74, "lower_mark_eV": -4.4, "upper_mark_eV": -1.2}}, "states_at_the_fermi_level_per_eV_per_atom": 0.8, "mean_states_per_eV_per_atom_in_ranges_from_the_fermi_level": {"−1.5 to 0 eV": 1.32, "−0.3 to 0 eV": 0.83, "0 to 0.3 eV": 0.85, "0 to 1.5 eV": 0.66}, "shares_at_the_fermi_level_percent": {"Rh 4d": 73, "Ti 3d": 11, "Cu 3d": 3, "the rest": 14}, "states_at_the_fermi_level_per_eV_per_atom_of_its_element": {"Ti 3d": 0.51, "Rh 4d": 0.78, "Cu 3d": 0.25}}, "structure": {"cell": {"a": 3.802, "c": 11.4}, "sites": [["Ti", "2g", 0, 0, 0.3309], ["Rh", "1c", 0.5, 0.5, 0], ["Rh", "2e", 0, 0.5, 0.5], ["Rh", "2h", 0.5, 0.5, 0.3327], ["Rh", "4i", 0, 0.5, 0.1651], ["Cu", "1a", 0, 0, 0]], "relaxed_in": "r²SCAN", "starting_structure": "a calculated one from the Alexandria database"}, "ground_state": {"method": "r²SCAN", "program": "our DFT code", "energy_above_hull_meV_per_atom": 22, "magnetic_order": "none"}, "notes_on_the_results": {"notes": ["Within 1.5 eV of the Fermi level the density of states, per eV and atom and averaged over about 0.1 eV, is highest (1.70) at −0.95 eV. Within 1.5 eV of the Fermi level it is lowest (0.21) at +1.40 eV."]}, "run_times": {"this_property": ["Our DFT code, r²SCAN single point with density of states (12 atoms, 243 k-points, 1,734-point k-mesh for the density of states): 21 s on 16 vCPUs (AMD EPYC)."]}}